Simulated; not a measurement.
{"formula": "Ba3LaRuIrO9", "space_group": "P6_3mc", "property": "band gap", "method": {"name": "HSE06, without phonons or spin–orbit coupling", "program": "dft", "known_error": "In our one test on a magnet of a 4d or 5d metal HSE06's gap was about 2 eV wider than the measured one, and in 44 magnetic insulators of 3d metals it missed by 0.7 eV on average."}, "notes": ["Whether the gap is direct is judged in the zone of the magnetic cell, which is twice as large as the crystal's primitive cell and folds its bands.", "Spin–orbit coupling, which is left out, may change this gap.", "The remaining notes are on the crystal's structure and ground state.", "The magnetic orders were compared without spin–orbit coupling, which is strong on Ru, and can change which is lowest.", "r²SCAN can choose the wrong magnetic order, or give one to a crystal that really has none."], "caution": "Some of these results are doubtful; see the notes after them.", "values": {"band_gap_eV": 1.36, "gap_type": "indirect", "least_direct_gap_eV": 1.4, "band_gap_with_spin_orbit_eV": null}, "structure": {"cell": {"a": 5.953, "c": 15.048}, "sites": [["Ba", "2a", 0, 0, 0], ["Ba", "2b", "1/3", "2/3", 0.1397], ["Ba", "2b", "1/3", "2/3", 0.8528], ["La", "2a", 0, 0, 0.2476], ["Ru", "2b", "1/3", "2/3", 0.4169], ["Ir", "2b", "1/3", "2/3", 0.5815], ["O", "6c", 0.1795, 0.8205, 0.3466], ["O", "6c", 0.1788, 0.8212, 0.6566], ["O", "6c", 0.4915, 0.5085, 0.4974]], "relaxed_in": "r²SCAN", "starting_structure": "a calculated one from the Materials Project"}, "ground_state": {"method": "r²SCAN", "program": "dft", "energy_above_hull_meV_per_atom": 3, "band_gap_eV": 0.26, "band_gap_with_spin_orbit_eV": 0.33, "magnetic_order": "antiferromagnetic"}, "notes_on_the_results": {"notes": ["HSE06 can hold up moments and open a false gap in a compound of a 4d or 5d metal that is really a metal, as many ruthenates and molybdates are.", "HSE06 with spin–orbit coupling isn't set up here for magnets. The change that the coupling makes in r²SCAN would leave a gap of 1.43 eV, but what it does to this partly filled shell there needn't hold in HSE06.", "The remaining notes are on the crystal's structure and ground state.", "The ground state's band edges weren't searched for again with spin–orbit coupling, so its gap with that may be too wide."]}, "run_times": {"this_property": ["HSE06 single point with band energies (60 atoms, 6 k-points, bands at 7 k-points, spin-polarised): 3.2 min on 32 vCPUs (AMD EPYC)."]}}